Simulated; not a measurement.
{"formula": "Mg2MnVN4", "space_group": "Pmn2_1", "property": "plasma frequency and Fermi velocity", "method": {"name": "r²SCAN", "program": "The DFT code and BoltzTraP2 26.3.1", "known_error": "In our tests on 28 metals, its plasma frequencies missed the measured ones by 13% in the median and were mostly too high, most of all in the magnets Fe and FeSn, at 1.7 and 2.6 times the measured."}, "notes": ["BoltzTraP2 interpolated the bands from 265 irreducible k-points. The sums over the Fermi surface are at 300 K, without spin–orbit coupling. The plasma frequency is Drude's, unscreened. All electrons are taken to have one mean free path λ, which isn't calculated. Correlations that make electrons heavier are left out.", "These are the figures of the magnetic order that is given, and can change much with that order.", "The remaining notes are on the crystal's structure and ground state.", "r²SCAN can give a metal moments that are too large, or that the real one lacks, and can choose the wrong order."], "caution": "The crystal's structure or ground state is in some doubt; see the notes after the results.", "values": {"plasma_frequency_eV": 1.99, "rms_fermi_velocity_1e5_m_per_s": 3.26, "resistivity_times_mean_free_path_1e-16_ohm_m2": 41.9, "lowest_plasma_frequency_eV": 0.3, "highest_plasma_frequency_eV": 2.49, "resistivity_times_mean_free_path_along_best_axis_1e-16_ohm_m2": 25.4, "resistivity_times_mean_free_path_along_worst_axis_1e-16_ohm_m2": null}, "structure": {"cell": {"a": 6.622, "b": 5.721, "c": 4.964}, "sites": [["Mg", "4b", 0.2498, 0.1718, 0], ["Mn", "2a", 0, 0.6681, 0.006], ["V", "2a", 0, 0.3384, 0.5152], ["N", "2a", 0, 0.3523, 0.8737], ["N", "2a", 0, 0.6398, 0.3911], ["N", "4b", 0.2353, 0.1875, 0.427]], "relaxed_in": "r²SCAN", "starting_structure": "a calculated one from the Alexandria database"}, "ground_state": {"method": "r²SCAN", "program": "dft", "energy_above_hull_meV_per_atom": 93, "magnetic_order": "antiferromagnetic", "kind_of_order_is_decided_in_this_method": false}, "notes_on_the_results": {"notes": ["The plasma frequency is 2.49 eV along a, 2.37 along c and 0.30 along b, with a root mean square of 1.99. On their own k-mesh, these sums have 0.17 states per eV and atom at the Fermi level.", "The resistivity times λ is 25.4 × 10⁻¹⁶ Ω m² along a, 31.5 along c and 1900 along b, with a harmonic mean of 41.9. A product of over 999 isn't given as a value, since it is only rough, and the k-mesh's noise can make it far too low.", "The remaining notes are on the crystal's structure and ground state.", "The magnetic order is undecided, since the lowest states are too close to rank with confidence.", "Without a U, r²SCAN may turn an insulating nitride with moments into a metal: in our tests HSE06 opened a gap of over 0.3 eV in 12 of 40 such metals."]}, "run_times": {"this_property": ["r²SCAN single point with band energies, 5 runs (32 atoms, 252 k-points, spin-polarised): from 59 s (bands at 48 k-points) to 4.0 min (bands at 320 k-points) on 16 vCPUs (AMD EPYC), summing to 12 min.", "BoltzTraP2, band interpolation and Boltzmann transport, 3 runs (32 atoms): from 3 s (10 bands, 48 irreducible k-points) to 5 s (12 bands, 265 irreducible k-points) on 4 vCPUs (AMD EPYC), summing to 12 s.", "Together these used 3.2 vCPU-hours."]}}